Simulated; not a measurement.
{"material": "amorphous SiO₂/largely crystalline HfO₂ with an oxide layer of Th, at 3.6×10¹⁴ cations/cm²", "family": "thinner and thicker dipole layers between amorphous silica and largely crystalline hafnia", "design": {"dopant": "Th", "codopant": null, "share": 50, "cations": 4}, "added_cations_1e14_per_cm2": {"Th": 3.63}, "method": "Learned potentials made this structure. NEP89 quenched the two films, and PET-MAD relaxed them, and then, with every mass set to 25 u, melted the middle of the stack at 5000 K, held it at 3200 K for 4.5 ps, cooled it to 1400 K in 9 ps and then to 100 K, and relaxed it. r²SCAN at 500 eV (PAW, Γ point, dipole correction) then relaxed it for up to 12 steps, towards 0.12 eV/Å. Atoms tagged 0 stayed where the potentials put them, and those tagged 2 moved as one body. The undoped stacks' and crystalline oxides' values were calculated beforehand in the DFT code, with the same PAW files. A threshold shift is the vacuum step of a blank, which is the same stack with a layer of HfO₂, less this stack's. The blank's layer has as many cations as this one. What HSE06 adds to the blank is taken from a blank with eight. No cell was tested for whether bonds still join the silica to the hafnia.", "check_against_measurements": "At this dose the method failed its check. With La, Al and Y, mean shifts from the blank were 0.165 V off, where predicting no shift gives 0.166, though the three came out in the measured order. From the stack with no layer, which wasn't the check's zero, they were 0.05 V off. The measured values were interpolated or scaled from other doses, and the other elements and quantities are unchecked at this one. No measured shift was compared for Th.", "limits": "There is no silicon channel, gate metal or fixed charge, and the layer was put at the interface by hand. The potentials have no explicit long-range electrostatics. PET-MAD's energies favour large dipoles more than r²SCAN's do, so it probably exaggerates differences between layers. The slab's free faces can set its gap. The melt's height is fixed by an assumed volume for each oxide, which the added thickness mostly repeats.", "note": "This is one small glass. Its step scatters from glass to glass by 0.6 to 1.2 V, depending on the layer, so only the mean of many is a prediction. A state's shares are as the DFT code divides it among the atoms, and another division would give other shares.", "zero_of_the_shifts": "The blank only adds HfO₂ to HfO₂, which should shift nothing, yet its vacuum step lies 0.21 ± 0.05 V from that of the stack with no layer, for an unknown cause. So the zero of these shifts is unsure by about that much, and those from the blank were mostly more negative than the measured ones.", "threshold_shift_of_all_cells_V": {"mean": -0.391, "standard_error": 0.071, "cells": 128, "mean_from_the_stack_with_no_layer": -0.178}, "r2SCAN": {"vacuum_step_hafnia_less_silica_eV": -1.956, "slab_gap_eV": 4.003, "highest_filled_state_shares": {"Si": 0.01, "O": 0.95, "Hf": 0.03, "Th": 0.01}, "lowest_empty_state_shares": {"Si": 0.0, "O": 0.4, "Hf": 0.6, "Th": 0.0}, "threshold_shift_V": 0.264, "largest_force_left_eV_per_angstrom": 0.461, "dopants": {"Th": {"effective_coordination_number": 5.72, "oxygen_bond_angstrom": 2.362, "share_of_its_oxygens_on_Si": 0.54, "share_of_its_oxygens_on_Hf": 0.62}}, "Si_O_Si_bridges": 36, "oxygens_on_one_Si": 24, "O_O_bonds": 0}, "structure_from_the_learned_potentials": {"cell_angstrom": [10.5, 10.5, 28.0], "elements": "Si Si O O O Si O Si Si O O Si O O Si O O O O O O Si O O Si Si Si Si O O O Si O O O O Si O Si O O O O O Si O O O Si O O Si O Si O O Si O O O Si O Si O O O O O Si O Si O Hf O Hf O O O O O O O O O Hf Hf Hf Hf O O O O O O O Hf Hf Hf O O O O O Hf Hf O O O O Hf O Hf O O O Hf O Hf Hf O Hf O O Hf O O O O Hf Hf Hf O Hf O O O O O Hf O Hf O O O O O O Th O O Th Th Th O O O", "tags": "110100111011100001001011010000100110001000000011011111000101111100111011111111111121212121222112112221222221222212122122121212212121112121111222111111111111", "positions_angstrom": [[10.083, 5.996, 15.841], [5.84, 7.6, 9.401], [6.332, 1.3, 5.098], [1.489, 1.795, 14.078], [5.314, 8.679, 8.305], [4.929, 1.329, 5.951], [5.183, 1.959, 11.476], [8.58, 4.688, 12.223], [6.402, 0.829, 11.75], [9.841, 3.925, 6.825], [2.19, 3.504, 12.164], [9.35, 8.928, 17.956], [0.193, 1.762, 11.92], [1.359, 10.039, 5.344], [8.41, 9.022, 7.292], [3.289, 8.158, 5.524], [5.456, 6.79, 6.321], [8.823, 3.77, 13.572], [3.045, 9.826, 7.537], [9.927, 9.384, 6.863], [4.578, 6.675, 9.928], [8.284, 3.799, 7.286], [9.092, 1.402, 9.491], [7.582, 1.395, 12.645], [10.483, 0.13, 5.989], [2.414, 7.43, 13.671], [7.74, 1.018, 5.872], [6.879, 6.454, 7.015], [4.402, 2.863, 6.031], [0.426, 1.409, 6.859], [9.271, 3.741, 11.044], [3.821, 6.833, 6.304], [3.861, 0.31, 5.261], [5.229, 10.214, 12.166], [9.164, 6.18, 12.145], [8.003, 7.577, 6.687], [0.567, 2.962, 7.251], [3.082, 6.84, 7.782], [9.435, 3.003, 9.614], [7.867, 2.301, 6.858], [8.279, 9.181, 8.884], [9.19, 0.723, 5.118], [6.716, 6.516, 8.634], [3.444, 5.372, 5.677], [4.472, 10.071, 8.31], [1.948, 3.514, 6.676], [1.289, 8.523, 13.324], [4.062, 0.055, 9.801], [2.856, 9.693, 5.907], [0.724, 4.935, 15.329], [6.967, 0.341, 10.334], [3.503, 5.802, 9.029], [6.531, 8.089, 10.732], [6.017, 0.818, 15.938], [8.104, 3.951, 8.878], [0.556, 2.949, 8.869], [3.469, 4.04, 6.627], [6.931, 4.841, 12.278], [7.447, 10.14, 6.654], [9.857, 10.416, 14.114], [1.672, 2.017, 12.482], [3.877, 7.825, 13.148], [2.759, 4.992, 11.918], [4.284, 4.983, 12.527], [3.98, 4.497, 8.132], [5.157, 0.792, 7.485], [2.594, 5.295, 10.289], [9.321, 9.808, 11.154], [4.144, 0.633, 11.302], [7.414, 4.981, 6.59], [8.488, 10.435, 9.946], [9.334, 7.135, 14.948], [8.579, 3.154, 16.707], [4.813, 1.422, 16.928], [7.27, 8.021, 15.331], [8.916, 5.128, 16.572], [2.342, 9.959, 15.878], [7.478, 8.483, 13.45], [6.164, 6.525, 14.787], [0.954, 4.2, 18.134], [5.968, 2.696, 19.095], [2.527, 2.445, 19.299], [2.362, 9.497, 22.894], [10.482, 9.311, 16.847], [2.359, 2.813, 21.368], [9.364, 1.786, 13.374], [5.859, 8.062, 21.374], [7.599, 6.534, 18.771], [4.11, 6.658, 20.888], [3.879, 8.41, 17.664], [9.361, 9.493, 22.899], [7.609, 9.18, 21.081], [2.359, 1.437, 22.841], [9.071, 5.302, 19.24], [5.952, 10.323, 19.088], [4.112, 0.148, 22.466], [1.967, 8.318, 16.875], [0.769, 0.522, 15.45], [2.36, 6.687, 22.844], [0.61, 9.18, 21.078], [0.613, 6.66, 20.887], [9.205, 2.461, 18.576], [0.61, 3.93, 21.076], [5.86, 2.814, 21.368], [7.611, 0.146, 22.467], [2.357, 4.245, 22.895], [7.608, 6.66, 20.888], [3.524, 4.98, 17.776], [4.109, 1.409, 20.884], [7.61, 5.397, 22.467], [0.612, 1.408, 20.883], [9.36, 2.813, 21.368], [7.347, 1.362, 16.82], [5.861, 4.242, 22.898], [6.012, 5.456, 18.168], [4.109, 5.397, 22.469], [7.611, 1.409, 20.884], [2.073, 4.005, 16.444], [0.611, 5.396, 22.466], [9.36, 6.684, 22.841], [0.823, 1.764, 18.682], [4.11, 3.931, 21.08], [2.186, 7.245, 19.056], [9.36, 8.063, 21.372], [1.437, 2.074, 16.748], [4.113, 9.183, 21.077], [9.36, 1.433, 22.837], [8.078, 8.025, 17.314], [2.361, 8.063, 21.371], [5.174, 3.708, 17.463], [0.611, 0.148, 22.464], [5.925, 7.667, 19.343], [4.214, 6.729, 18.708], [5.826, 1.628, 14.562], [5.859, 9.491, 22.902], [2.396, 7.2, 15.301], [9.361, 4.243, 22.896], [1.68, 10.482, 18.591], [7.405, 1.04, 18.849], [6.67, 3.752, 16.127], [0.412, 5.919, 18.942], [5.861, 1.431, 22.836], [7.611, 3.931, 21.078], [5.857, 6.682, 22.843], [9.609, 2.084, 15.474], [2.702, 0.921, 11.877], [9.574, 7.857, 19.206], [3.895, 0.266, 18.656], [0.398, 6.768, 17.087], [8.964, 10.305, 18.666], [5.675, 3.729, 13.97], [9.691, 8.31, 12.733], [5.775, 7.038, 12.508], [1.95, 6.086, 12.804], [3.98, 3.744, 15.619], [6.226, 9.723, 15.79]]}, "structure_after_r2SCAN": {"cell_angstrom": [10.5, 10.5, 28.0], "elements": "Si Si O O O Si O Si Si O O Si O O Si O O O O O O Si O O Si Si Si Si O O O Si O O O O Si O Si O O O O O Si O O O Si O O Si O Si O O Si O O O Si O Si O O O O O Si O Si O Hf O Hf O O O O O O O O O Hf Hf Hf Hf O O O O O O O Hf Hf Hf O O O O O Hf Hf O O O O Hf O Hf O O O Hf O Hf Hf O Hf O O Hf O O O O Hf Hf Hf O Hf O O O O O Hf O Hf O O O O O O Th O O Th Th Th O O O", "tags": "110100111011100001001011010000100110001000000011011111000101111100111011111111111121212121222112112221222221222212122122121212212121112121111222111111111111", "positions_angstrom": [[10.115, 5.555, 15.584], [5.833, 7.598, 9.395], [6.332, 1.3, 5.098], [1.77, 1.649, 14.248], [5.314, 8.679, 8.305], [4.929, 1.329, 5.951], [5.197, 1.926, 11.52], [8.512, 4.574, 12.136], [6.394, 0.743, 11.755], [9.841, 3.925, 6.825], [2.082, 3.539, 12.282], [9.331, 8.298, 17.851], [0.2, 1.705, 12.232], [1.359, 10.039, 5.344], [8.41, 9.022, 7.292], [3.289, 8.158, 5.524], [5.456, 6.79, 6.321], [8.621, 3.668, 13.511], [3.045, 9.826, 7.537], [9.927, 9.384, 6.863], [4.566, 6.662, 9.919], [8.284, 3.799, 7.286], [9.119, 1.356, 9.491], [7.589, 1.302, 12.623], [10.483, 0.13, 5.989], [2.428, 7.389, 13.731], [7.74, 1.018, 5.872], [6.879, 6.454, 7.015], [4.402, 2.863, 6.031], [0.426, 1.409, 6.859], [9.307, 3.626, 11.037], [3.821, 6.833, 6.304], [3.861, 0.31, 5.261], [5.189, 10.152, 12.128], [9.146, 6.054, 12.042], [8.003, 7.577, 6.687], [0.567, 2.962, 7.251], [3.082, 6.84, 7.782], [9.436, 2.962, 9.584], [7.867, 2.301, 6.858], [8.279, 9.181, 8.884], [9.19, 0.723, 5.118], [6.716, 6.516, 8.634], [3.444, 5.372, 5.677], [4.472, 10.071, 8.31], [1.948, 3.514, 6.676], [1.346, 8.651, 13.663], [4.042, 0.078, 9.794], [2.856, 9.693, 5.907], [0.784, 4.51, 15.085], [6.967, 0.302, 10.328], [3.489, 5.791, 9.026], [6.508, 8.068, 10.733], [6.102, 0.413, 15.761], [8.104, 3.951, 8.878], [0.556, 2.949, 8.869], [3.469, 4.04, 6.627], [6.86, 4.735, 12.099], [7.447, 10.14, 6.654], [9.778, 10.22, 14.127], [1.706, 2.016, 12.622], [3.881, 7.781, 13.2], [2.693, 5.003, 11.926], [4.205, 4.945, 12.536], [3.98, 4.497, 8.132], [5.157, 0.792, 7.485], [2.578, 5.251, 10.279], [9.333, 9.729, 11.156], [4.137, 0.631, 11.302], [7.414, 4.981, 6.59], [8.5, 10.403, 9.965], [9.454, 6.817, 14.769], [8.633, 2.91, 16.928], [4.83, 0.898, 16.736], [7.361, 7.619, 15.195], [8.846, 4.777, 16.212], [2.52, 9.418, 16.061], [7.576, 8.19, 13.34], [6.215, 6.18, 14.647], [0.69, 3.603, 17.656], [5.868, 1.93, 18.963], [2.259, 1.494, 19.117], [2.24, 8.641, 22.714], [10.454, 8.816, 16.769], [2.238, 1.957, 21.188], [9.273, 1.691, 13.56], [5.738, 7.206, 21.194], [7.446, 5.923, 18.559], [3.989, 5.803, 20.708], [3.852, 7.652, 17.624], [9.24, 8.637, 22.718], [7.488, 8.325, 20.901], [2.238, 0.581, 22.661], [8.862, 4.51, 18.757], [5.961, 9.595, 18.751], [3.991, -0.708, 22.286], [1.923, 7.731, 16.962], [1.056, -0.135, 15.149], [2.239, 5.832, 22.663], [0.489, 8.324, 20.898], [0.492, 5.804, 20.707], [9.202, 1.738, 18.744], [0.488, 3.075, 20.895], [5.739, 1.958, 21.188], [7.49, -0.71, 22.287], [2.236, 3.39, 22.715], [7.487, 5.805, 20.708], [3.381, 4.158, 17.679], [3.988, 0.554, 20.704], [7.489, 4.541, 22.287], [0.491, 0.553, 20.702], [9.239, 1.957, 21.188], [7.43, 0.907, 16.693], [5.74, 3.386, 22.717], [5.877, 4.751, 18.1], [3.988, 4.541, 22.289], [7.49, 0.553, 20.704], [1.89, 3.183, 16.081], [0.49, 4.54, 22.286], [9.239, 5.828, 22.661], [0.6, 0.552, 18.561], [3.989, 3.075, 20.9], [2.067, 6.429, 18.906], [9.239, 7.207, 21.192], [1.259, 1.192, 16.722], [3.992, 8.327, 20.897], [9.239, 0.577, 22.657], [7.999, 7.542, 17.197], [2.24, 7.208, 21.191], [5.063, 3.014, 17.285], [0.49, -0.708, 22.284], [5.81, 6.946, 19.185], [4.096, 5.915, 18.57], [5.896, 1.308, 14.451], [5.738, 8.635, 22.722], [2.352, 6.814, 15.244], [9.24, 3.388, 22.715], [1.724, 9.366, 18.596], [7.37, 0.383, 18.653], [6.685, 3.302, 16.123], [0.287, 5.21, 18.677], [5.74, 0.575, 22.655], [7.49, 3.075, 20.898], [5.736, 5.826, 22.663], [9.648, 2.096, 15.507], [2.698, 0.965, 11.883], [9.473, 7.102, 19.03], [3.88, -0.423, 18.4], [0.322, 6.253, 16.942], [9.074, 9.662, 18.676], [5.799, 3.486, 13.91], [9.736, 8.137, 12.659], [5.714, 6.879, 12.419], [1.854, 6.238, 12.641], [3.97, 3.262, 15.428], [6.313, 9.319, 15.588]]}, "run_times": ["melt and quench of 2 cells with the learned potential PET-MAD, 64 runs (156 atoms): 2,173 to 4,870 s each on 4 vCPUs (AMD EPYC, Intel Xeon).", "r²SCAN relaxation, 128 runs (156 atoms): 116 to 802 s each on 16 vCPUs (AMD EPYC, Intel Xeon).", "HSE06 single point, 4 runs (156 atoms): 356 to 681 s each on 16 vCPUs (AMD EPYC, Intel Xeon)."]}